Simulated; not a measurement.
{"formula": "Ba2CuAuP2", "space_group": "P-6m2", "property": "electric field gradients and quadrupole couplings", "method": {"name": "r²SCAN+rVV10", "program": "dft", "known_error": "These runs use's own PAW data, which differ from the ground state's."}, "notes": ["The gradients are for atoms at rest. Vzz is the tensor's principal value of largest size. A coupling is the size of eQVzz/h, for the isotope's tabulated quadrupole moment Q (Stone, IAEA, INDC(NDS)-0833, 2021). A site's number counts its element's sites in the structure's order.", "Spin–orbit coupling is left out, which can move the gradients at and beside Au. In our tests it moved some heavy elements' by next to nothing, and Bi's in Bi₂Se₃ by over half."], "caution": "Some of these results are doubtful; see the notes after them.", "values": {"sites": {"Ba": {"Vzz_1e21_V_per_m2": -7.35, "asymmetry": 0.0, "isotope": "137Ba", "quadrupole_coupling_size_MHz": 41.9, "highest_NQR_line_MHz": 21.0}, "Cu": {"Vzz_1e21_V_per_m2": 11.3, "asymmetry": 0.0, "isotope": "63Cu", "quadrupole_coupling_size_MHz": 60.2, "highest_NQR_line_MHz": 30.1}, "Au": {"Vzz_1e21_V_per_m2": 59.8, "asymmetry": 0.0, "Vzz_axis": "along c", "isotope": "197Au", "quadrupole_coupling_size_MHz": 791, "highest_NQR_line_MHz": 395}, "P1": {"Vzz_1e21_V_per_m2": -6.52, "asymmetry": 0.0}, "P2": {"Vzz_1e21_V_per_m2": -4.09, "asymmetry": 0.0}}}, "structure": {"cell": {"a": 4.296, "c": 9.117}, "sites": [["Ba", "2g", 0, 0, 0.2455], ["Cu", "1c", "1/3", "2/3", 0], ["Au", "1f", "2/3", "1/3", 0.5], ["P", "1d", "1/3", "2/3", 0.5], ["P", "1e", "2/3", "1/3", 0]], "relaxed_in": "r²SCAN+rVV10", "starting_structure": "a calculated one from the Open Quantum Materials Database"}, "ground_state": {"method": "r²SCAN+rVV10", "program": "dft", "energy_above_hull_meV_per_atom": 15, "magnetic_order": "none"}, "notes_on_the_results": {"notes": ["By Löwdin's projections in the DFT code, Au's d orbitals hold 9.59 electrons, and dxy + dx²−y² − (dxz + dyz)/2 − dz² is −0.04, with z along the axis of Vzz. These counts move charge from anions to cations, so they compare only between sites with like neighbours, and to about 0.03 electron. A positive imbalance makes Vzz more positive, but uneven p orbitals, which aren't counted, often outweigh it.", "The gradient at Au is less sure than the known error says. Those of linear gold(I) were 11 to 38% too small, and those of square-planar gold(III) up to 1.9 mm/s off, most of all where the measured one is near zero.", "At Ba, Cu, P1 and P2, a coarser mesh of k-points may change the gradient by up to a quarter, or by 0.04 × 10²¹ V/m² where it is small."]}, "run_times": {"this_property": ["r²SCAN+rVV10 single point with electric field gradients (6 atoms, 3,249 k-points): 53 s on 4 vCPUs (Intel Xeon).", "r²SCAN+rVV10 single point with electric field gradients on a coarser k-mesh as a check (6 atoms, 1,575 k-points): 22 s on 4 vCPUs (Intel Xeon).", "r²SCAN+rVV10 single point (6 atoms, 864 k-points): 31 s on 4 vCPUs (AMD EPYC).", "Together these used 7.1 vCPU-minutes."]}}